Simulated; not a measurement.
{"material": "TiN on β-Ga₂O₃(010)", "family": "contacts to zinc oxide and gallium oxide", "design": {"semiconductor": "beta-Ga2O3", "face": "(010)", "contact": "TiN"}, "name": "TiN on β-Ga₂O₃(010)", "semiconductor": "beta-Ga2O3", "semiconductor_face": "(010)", "contact": "TiN", "contact_structure": "rock salt", "contact_space_group": "Fm-3m", "spin": "none, so any magnetic order is left out", "terminating_element": null, "segregated_element": null, "method": "Periodic cells of alternating semiconductor and contact, each with two interfaces and its own orientation of the contact, which takes the strain. The learned potential PET-MAD chose each cell's endings and arrangement. The DFT code then relaxed all but the semiconductor's middle in r²SCAN (PAW, 480 eV). A barrier joins r²SCAN's Fermi level to the bulk's HSE06 band edges through the electrostatic potential in that middle. It and the interface energy are means of the cell's two interfaces. The interface energy is against the bulk semiconductor and the strained contact, whose strain energy is the learned potential's, at the chemical potentials given, which are in the middle of any range that is left free, and against the pure element for any added atoms. That with no reservoir has each cell at the potentials that favour it least, of those that the two crystals allow. A relaxation has settled once its forces are under 0.12 eV/Å and the next step promises under 0.03 eV, or once they are under 0.35 eV/Å and two steps have gained under 0.03 eV.", "check_against_measurements": {"summary": "This method failed its comparison with measurements on such contacts. Against published electron barriers of 28 contacts on ZnO and β-Ga₂O₃, it was 0.57 eV off (root mean square), and 0.28 eV too low on average. The difference between two contacts was 0.75 eV off, which is worse than the 0.25 eV of predicting none, as it makes barriers vary with the metal far more than measured ones do. Compounds and interface energies are unchecked. That comparison came before the search was made to favour stoichiometric faces, and a rerun of most of its cases was still worse than predicting none. The calculated gaps of ZnO and β-Ga₂O₃ are only 2.50 and 4.19 eV, against a measured 3.35 (as quoted in Allen's thesis, University of Canterbury, 2008) and 4.88 (as quoted by Mock et al., Physical Review B 96, 245205, 2017), so hole barriers are probably too low. So these values are this method's, and aren't known to be a real contact's.", "properties": {}}, "notes": ["with one cell, the barrier is that of the arrangement found, and another search could give a different one", "every interface is clean and at 0 K; the search lets the outer 3 to 4 Å of each crystal mix, which for a reactive metal can take up most or all of the contact, as that may be only 11 Å thick", "the search is short and can miss the lowest arrangement, and the barriers have no image lowering or band bending", "the k-mesh is shifted to leave out the zone's centre, so states at a band's very edge aren't sampled; a negative barrier means that the Fermi level lies in the band, and its size is rough", "in choosing the cells, any more or less O than a stoichiometric face has was priced at whichever end of the semiconductor's range of chemical potentials favours it least"], "caution": "Some of these results are doubtful; see the notes after them.", "electron_barrier_eV": 0.14, "hole_barrier_eV": 4.05, "hse06_band_gap_eV": 4.19, "interface_energy_J_per_m2": 1.19, "interface_energy_with_no_reservoir_J_per_m2": 1.59, "values_are": "means over the cells", "cells_without_a_result": 0, "barrier_standard_error_eV": 0.27, "barrier_standard_error_is": "from the 0.27 eV by which such a contact's cells usually scatter", "chemical_potentials_against_the_elements_eV": {"Ga": -2.61, "O": -1.74, "Ti": -1.95, "N": -1.95}, "cells": [{"contact_face": "(100)", "contact_strains_percent": [-0.6, -3.0], "area_angstrom2": 69.1, "formula": "Ga64N56O98Ti56", "electron_barrier_eV": 0.14, "hole_barrier_eV": 4.05, "interface_energy_J_per_m2": 1.19, "k_mesh": [6, 2, 1], "largest_force_eV_per_angstrom": 0.056, "relaxation_settled": true, "thickest_mixed_layer_angstrom": 0.0, "contact_atoms": 112, "contact_atoms_over_3.6_angstrom_from_the_semiconductors": 80, "structure_from_the_learned_potential": {"lattice_angstrom": [[5.808, 0.0, 0.0], [2.884, 11.902, 0.0], [1.482, 0.038, 40.477]], "species": ["N", "N", "Ti", "Ti", "Ti", "Ti", "N", "N", "N", "N", "N", "N", "Ti", "Ti", "Ti", "Ti", "Ti", "Ti", "N", "N", "N", "N", "Ti", "Ti", "Ti", "Ti", "N", "N", "N", "Ti", "Ti", "N", "O", "O", "O", "O", "O", "O", "O", "Ga", "Ga", "Ga", "Ga", "Ga", "Ga", "O", "O", "Ga", "Ga", "O", "O", "O", "O", "O", "O", "O", "O", "Ga", "Ga", "O", "O", "Ga", "Ga", "O", "O", "O", "O", "Ga", "Ga", "O", "O", "Ga", "Ga", "Ga", "Ga", "Ga", "Ga", "O", "O", "O", "O", "O", "O", "Ga", "Ga", "Ga", "Ga", "O", "O", "O", "O", "O", "O", "Ga", "Ga", "Ga", "Ga", "O", "O", "O", "O", "O", "O", "Ga", "Ga", "Ga", "Ga", "O", "O", "O", "O", "O", "O", "Ga", "Ga", "Ga", "Ga", "O", "O", "O", "O", "O", "O", "Ga", "Ga", "Ga", "Ga", "O", "O", "O", "O", "O", "O", "Ga", "Ga", "Ga", "Ga", "O", "O", "O", "O", "O", "O", "Ga", "Ga", "Ga", "Ga", "O", "O", "O", "O", "O", "O", "Ga", "Ga", "Ga", "Ga", "O", "O", "O", "O", "O", "O", "Ga", "Ga", "Ga", "O", "Ga", "O", "O", "O", "O", "O", "O", "O", "O", "O", "Ga", "O", "O", "Ga", "Ga", "Ga", "Ga", "Ga", "Ga", "Ga", "O", "O", "O", "O", "O", "O", "O", "N", "Ti", "Ti", "N", "N", "N", "Ti", "Ti", "Ti", "Ti", "N", "N", "N", "Ti", "N", "Ti", "Ti", "Ti", "Ti", "Ti", "N", "N", "N", "N", "N", "N", "Ti", "Ti", "Ti", "Ti", "N", "N", "N", "N", "N", "N", "N", "N", "N", "N", "Ti", "Ti", "Ti", "Ti", "Ti", "Ti", "Ti", "Ti", "N", "N", "N", "N", "N", "N", "N", "N", "Ti", "Ti", "Ti", "Ti", "Ti", "Ti", "Ti", "Ti", "N", "N", "N", "N", "N", "N", "N", "N", "Ti", "Ti", "Ti", "Ti", "Ti", "Ti", "Ti", "Ti"], "cartesian_positions_angstrom": [[5.783, 11.889, -16.825], [2.879, 11.889, -16.814], [7.228, 10.372, -16.818], [1.449, 1.506, -16.818], [4.336, 10.376, -16.803], [4.343, 1.503, -16.801], [5.783, 8.897, -16.707], [2.898, 2.978, -16.707], [2.884, 8.899, -16.66], [5.797, 2.976, -16.658], [5.794, 5.935, -16.591], [2.888, 5.939, -16.592], [7.238, 7.416, -16.648], [4.334, 7.411, -16.646], [1.439, 4.46, -16.645], [4.344, 4.464, -16.645], [2.878, 11.888, -14.853], [5.783, 11.89, -14.73], [7.242, 10.424, -14.742], [1.44, 1.453, -14.741], [4.313, 10.442, -14.656], [4.367, 1.436, -14.652], [5.79, 8.954, -14.592], [2.89, 2.923, -14.592], [2.856, 8.985, -14.552], [5.825, 2.89, -14.538], [4.332, 7.459, -14.47], [4.349, 4.419, -14.466], [7.236, 7.466, -14.452], [2.887, 5.981, -14.438], [5.793, 5.895, -14.436], [1.446, 4.412, -14.448], [5.786, 11.892, -12.855], [5.746, 9.326, -12.583], [2.926, 2.558, -12.573], [2.878, 5.971, -12.3], [5.805, 5.92, -12.298], [5.818, 2.005, -12.284], [2.858, 9.901, -12.278], [4.172, 1.172, -12.2], [4.508, 10.718, -12.2], [2.917, 4.209, -11.859], [5.77, 7.682, -11.857], [2.912, 6.976, -10.723], [5.774, 4.917, -10.721], [4.334, 11.848, -10.686], [4.356, 0.057, -10.682], [1.098, 1.852, -10.705], [7.584, 10.048, -10.697], [7.211, 8.05, -10.674], [1.476, 3.844, -10.674], [4.2, 4.019, -10.542], [4.486, 7.874, -10.541], [5.974, 9.838, -9.222], [2.715, 2.062, -9.215], [2.824, 5.969, -9.173], [5.868, 5.928, -9.174], [4.407, 10.85, -9.124], [4.281, 1.053, -9.12], [5.887, 1.957, -9.122], [2.802, 9.945, -9.12], [2.973, 4.029, -9.007], [5.716, 7.868, -9.009], [4.298, 0.037, -7.605], [4.398, 11.864, -7.608], [7.128, 8.02, -7.632], [1.562, 3.881, -7.63], [2.888, 7.008, -7.625], [5.801, 4.891, -7.624], [4.2, 3.995, -7.572], [4.49, 7.905, -7.575], [7.359, 10.02, -7.594], [1.333, 1.881, -7.597], [4.348, 10.824, -6.067], [4.344, 1.079, -6.066], [2.981, 4.065, -6.029], [5.708, 7.836, -6.03], [2.741, 9.939, -6.094], [5.951, 1.962, -6.095], [5.928, 9.829, -6.122], [2.763, 2.072, -6.119], [2.839, 5.996, -6.099], [5.856, 5.906, -6.1], [5.802, 4.873, -4.557], [2.89, 7.029, -4.557], [7.328, 10.013, -4.557], [1.364, 1.888, -4.557], [4.192, 3.996, -4.557], [4.5, 7.906, -4.557], [1.58, 3.888, -4.557], [7.111, 8.013, -4.557], [4.309, 0.045, -4.557], [4.382, 11.857, -4.557], [4.339, 10.824, -3.038], [4.352, 1.078, -3.038], [2.982, 4.062, -3.038], [5.709, 7.839, -3.038], [2.729, 9.947, -3.038], [5.962, 1.955, -3.038], [5.926, 9.839, -3.038], [2.766, 2.062, -3.038], [2.847, 5.996, -3.038], [5.844, 5.906, -3.038], [5.802, 4.873, -1.519], [2.89, 7.029, -1.519], [7.328, 10.013, -1.519], [1.364, 1.888, -1.519], [4.192, 3.996, -1.519], [4.5, 7.906, -1.519], [1.58, 3.888, -1.519], [7.111, 8.013, -1.519], [4.309, 0.045, -1.519], [4.382, 11.857, -1.519], [4.339, 10.824, 0.0], [4.352, 1.078, 0.0], [2.982, 4.062, 0.0], [5.709, 7.839, 0.0], [2.729, 9.947, 0.0], [5.962, 1.955, 0.0], [5.926, 9.839, 0.0], [2.766, 2.062, 0.0], [2.847, 5.996, 0.0], [5.844, 5.906, 0.0], [5.802, 4.873, 1.519], [2.89, 7.029, 1.519], [7.328, 10.013, 1.519], [1.364, 1.888, 1.519], [4.192, 3.996, 1.519], [4.5, 7.906, 1.519], [1.58, 3.888, 1.519], [7.111, 8.013, 1.519], [4.309, 0.045, 1.519], [4.382, 11.857, 1.519], [4.339, 10.824, 3.038], [4.352, 1.078, 3.038], [2.982, 4.062, 3.038], [5.709, 7.839, 3.038], [2.729, 9.947, 3.038], [5.962, 1.955, 3.038], [5.926, 9.839, 3.038], [2.766, 2.062, 3.038], [2.847, 5.996, 3.038], [5.844, 5.906, 3.038], [5.802, 4.873, 4.557], [2.89, 7.029, 4.557], [7.328, 10.013, 4.557], [1.364, 1.888, 4.557], [4.192, 3.996, 4.557], [4.5, 7.906, 4.557], [1.58, 3.888, 4.557], [7.111, 8.013, 4.557], [4.309, 0.045, 4.557], [4.382, 11.857, 4.557], [4.346, 10.851, 6.092], [4.349, 1.052, 6.09], [3.007, 4.074, 6.068], [5.683, 7.829, 6.062], [2.747, 9.946, 6.073], [5.946, 1.958, 6.071], [5.918, 9.832, 6.111], [2.778, 2.068, 6.107], [2.832, 5.992, 6.093], [5.866, 5.913, 6.09], [1.375, 1.923, 7.503], [7.324, 9.987, 7.51], [5.871, 4.889, 7.602], [4.432, 7.91, 7.589], [2.826, 7.004, 7.611], [4.262, 3.994, 7.598], [4.416, 11.885, 7.645], [4.291, 0.027, 7.649], [1.632, 3.887, 7.68], [7.067, 8.016, 7.704], [2.753, 9.987, 9.028], [5.958, 1.929, 9.028], [5.813, 5.889, 9.158], [2.898, 6.008, 9.17], [5.462, 7.799, 9.164], [5.843, 9.808, 9.147], [2.869, 2.11, 9.152], [3.256, 4.102, 9.193], [4.379, 1.036, 9.201], [4.33, 10.884, 9.201], [7.275, 10.18, 10.348], [1.43, 1.748, 10.352], [2.734, 7.144, 10.687], [5.996, 4.787, 10.687], [4.389, 7.943, 10.74], [4.352, 3.949, 10.764], [4.369, 11.886, 10.779], [4.357, 0.04, 10.782], [1.437, 3.404, 11.054], [7.31, 8.54, 11.073], [7.258, 5.976, 11.34], [2.917, 1.55, 12.934], [4.375, 0.065, 12.93], [4.358, 11.882, 12.931], [5.819, 10.399, 12.942], [5.822, 1.543, 12.949], [2.913, 10.408, 12.96], [4.345, 3.069, 13.029], [1.472, 3.04, 13.079], [7.264, 8.91, 13.084], [4.388, 8.885, 13.068], [5.802, 4.526, 13.135], [2.935, 7.424, 13.14], [2.924, 4.509, 13.224], [1.464, 5.976, 13.218], [5.812, 7.442, 13.231], [4.369, 5.977, 13.338], [5.825, 1.498, 15.132], [2.921, 1.502, 15.133], [2.908, 10.454, 15.139], [5.815, 10.449, 15.139], [1.476, 0.022, 15.08], [4.378, 0.026, 15.081], [4.374, 2.984, 15.144], [4.363, 8.963, 15.156], [1.465, 2.983, 15.192], [7.272, 8.964, 15.198], [5.825, 4.46, 15.288], [2.908, 7.485, 15.292], [2.911, 4.456, 15.303], [5.824, 7.489, 15.309], [4.368, 5.972, 15.3], [1.464, 5.972, 15.311], [5.823, 4.481, 17.409], [2.919, 4.481, 17.42], [2.914, 7.466, 17.411], [2.91, 10.442, 17.31], [5.828, 1.506, 17.307], [5.819, 7.466, 17.423], [5.813, 10.442, 17.311], [2.924, 1.506, 17.307], [4.368, 5.974, 17.383], [1.464, 5.974, 17.393], [7.268, 8.957, 17.317], [4.378, 0.025, 17.236], [4.372, 2.991, 17.307], [4.362, 8.959, 17.309], [1.473, 0.025, 17.236], [1.467, 2.993, 17.314], [1.466, 5.974, 19.554], [4.37, 5.974, 19.548], [4.365, 8.95, 19.482], [1.476, 0.024, 19.414], [1.471, 2.998, 19.485], [7.269, 8.95, 19.482], [4.38, 0.024, 19.408], [4.376, 3.0, 19.475], [5.819, 7.463, 19.52], [2.914, 7.462, 19.518], [2.909, 10.439, 19.449], [5.828, 1.513, 19.449], [5.824, 4.487, 19.518], [5.814, 10.439, 19.451], [2.925, 1.512, 19.449], [2.919, 4.488, 19.518], [2.916, 7.457, 21.655], [5.819, 7.457, 21.657], [5.814, 10.434, 21.554], [2.927, 1.518, 21.543], [2.921, 4.493, 21.656], [2.91, 10.434, 21.544], [5.83, 1.518, 21.554], [5.825, 4.493, 21.656], [7.266, 8.945, 21.651], [4.364, 8.943, 21.659], [1.476, 0.026, 21.582], [1.47, 3.011, 21.658], [1.465, 5.976, 21.732], [4.379, 0.026, 21.571], [4.376, 3.008, 21.65], [4.369, 5.976, 21.732]]}, "structure_relaxed_in_r2scan": {"lattice_angstrom": [[5.808, 0.0, 0.0], [2.884, 11.902, 0.0], [1.481, 0.028, 40.456]], "species": ["N", "N", "Ti", "Ti", "Ti", "Ti", "N", "N", "N", "N", "N", "N", "Ti", "Ti", "Ti", "Ti", "Ti", "Ti", "N", "N", "N", "N", "Ti", "Ti", "Ti", "Ti", "N", "N", "N", "Ti", "Ti", "N", "O", "O", "O", "O", "O", "O", "O", "Ga", "Ga", "Ga", "Ga", "Ga", "Ga", "O", "O", "Ga", "Ga", "O", "O", "O", "O", "O", "O", "O", "O", "Ga", "Ga", "O", "O", "Ga", "Ga", "O", "O", "O", "O", "Ga", "Ga", "O", "O", "Ga", "Ga", "Ga", "Ga", "Ga", "Ga", "O", "O", "O", "O", "O", "O", "Ga", "Ga", "Ga", "Ga", "O", "O", "O", "O", "O", "O", "Ga", "Ga", "Ga", "Ga", "O", "O", "O", "O", "O", "O", "Ga", "Ga", "Ga", "Ga", "O", "O", "O", "O", "O", "O", "Ga", "Ga", "Ga", "Ga", "O", "O", "O", "O", "O", "O", "Ga", "Ga", "Ga", "Ga", "O", "O", "O", "O", "O", "O", "Ga", "Ga", "Ga", "Ga", "O", "O", "O", "O", "O", "O", "Ga", "Ga", "Ga", "Ga", "O", "O", "O", "O", "O", "O", "Ga", "Ga", "Ga", "Ga", "O", "O", "O", "O", "O", "O", "Ga", "Ga", "Ga", "O", "Ga", "O", "O", "O", "O", "O", "O", "O", "O", "O", "Ga", "O", "O", "Ga", "Ga", "Ga", "Ga", "Ga", "Ga", "Ga", "O", "O", "O", "O", "O", "O", "O", "N", "Ti", "Ti", "N", "N", "N", "Ti", "Ti", "Ti", "Ti", "N", "N", "N", "Ti", "N", "Ti", "Ti", "Ti", "Ti", "Ti", "N", "N", "N", "N", "N", "N", "Ti", "Ti", "Ti", "Ti", "N", "N", "N", "N", "N", "N", "N", "N", "N", "N", "Ti", "Ti", "Ti", "Ti", "Ti", "Ti", "Ti", "Ti", "N", "N", "N", "N", "N", "N", "N", "N", "Ti", "Ti", "Ti", "Ti", "Ti", "Ti", "Ti", "Ti", "N", "N", "N", "N", "N", "N", "N", "N", "Ti", "Ti", "Ti", "Ti", "Ti", "Ti", "Ti", "Ti"], "cartesian_positions_angstrom": [[5.781, 11.893, -16.816], [2.878, 11.895, -16.793], [7.234, 10.377, -16.804], [1.446, 1.512, -16.808], [4.341, 10.385, -16.776], [4.339, 1.502, -16.767], [5.786, 8.903, -16.713], [2.893, 2.983, -16.714], [2.885, 8.909, -16.678], [5.796, 2.977, -16.678], [5.791, 5.94, -16.626], [2.888, 5.945, -16.624], [7.24, 7.423, -16.657], [4.339, 7.416, -16.647], [1.44, 4.462, -16.64], [4.34, 4.468, -16.658], [2.878, 11.893, -14.821], [5.782, 11.895, -14.745], [7.248, 10.426, -14.761], [1.434, 1.459, -14.761], [4.317, 10.442, -14.619], [4.363, 1.443, -14.617], [5.802, 8.973, -14.612], [2.877, 2.914, -14.608], [2.865, 8.976, -14.576], [5.815, 2.909, -14.576], [4.337, 7.46, -14.515], [4.344, 4.426, -14.515], [7.238, 7.464, -14.492], [2.882, 5.988, -14.482], [5.797, 5.896, -14.479], [1.442, 4.423, -14.485], [5.784, 11.893, -12.839], [5.804, 9.337, -12.522], [2.873, 2.549, -12.514], [2.871, 5.975, -12.28], [5.811, 5.918, -12.28], [5.787, 2.01, -12.247], [2.893, 9.885, -12.244], [4.149, 1.18, -12.224], [4.533, 10.709, -12.223], [2.922, 4.216, -11.875], [5.762, 7.676, -11.873], [2.902, 6.972, -10.724], [5.783, 4.922, -10.723], [4.34, 11.861, -10.678], [4.345, 0.035, -10.675], [1.094, 1.859, -10.75], [7.593, 10.038, -10.741], [7.19, 8.042, -10.62], [1.496, 3.853, -10.62], [4.202, 4.034, -10.528], [4.483, 7.863, -10.527], [5.95, 9.838, -9.142], [2.742, 2.06, -9.136], [2.822, 5.968, -9.152], [5.866, 5.928, -9.153], [4.391, 10.863, -9.139], [4.3, 1.036, -9.138], [5.907, 1.941, -9.119], [2.785, 9.956, -9.116], [2.976, 4.025, -9.027], [5.714, 7.872, -9.028], [4.3, 0.036, -7.597], [4.392, 11.863, -7.598], [7.12, 8.015, -7.593], [1.57, 3.884, -7.593], [2.886, 7.003, -7.627], [5.805, 4.896, -7.626], [4.201, 4.009, -7.56], [4.49, 7.89, -7.561], [7.346, 10.019, -7.621], [1.345, 1.88, -7.623], [4.342, 10.823, -6.081], [4.349, 1.078, -6.082], [2.98, 4.061, -6.056], [5.711, 7.84, -6.056], [2.727, 9.952, -6.082], [5.965, 1.948, -6.083], [5.926, 9.834, -6.078], [2.765, 2.067, -6.077], [2.839, 5.996, -6.083], [5.852, 5.905, -6.083], [5.802, 4.873, -4.557], [2.89, 7.029, -4.557], [7.328, 10.013, -4.557], [1.364, 1.888, -4.557], [4.192, 3.996, -4.557], [4.5, 7.906, -4.557], [1.58, 3.888, -4.557], [7.111, 8.013, -4.557], [4.309, 0.045, -4.557], [4.382, 11.857, -4.557], [4.339, 10.824, -3.038], [4.352, 1.078, -3.038], [2.982, 4.062, -3.038], [5.709, 7.839, -3.038], [2.729, 9.947, -3.038], [5.962, 1.955, -3.038], [5.926, 9.839, -3.038], [2.766, 2.062, -3.038], [2.847, 5.996, -3.038], [5.844, 5.906, -3.038], [5.802, 4.873, -1.519], [2.89, 7.029, -1.519], [7.328, 10.013, -1.519], [1.364, 1.888, -1.519], [4.192, 3.996, -1.519], [4.5, 7.906, -1.519], [1.58, 3.888, -1.519], [7.111, 8.013, -1.519], [4.309, 0.045, -1.519], [4.382, 11.857, -1.519], [4.339, 10.824, 0.0], [4.352, 1.078, 0.0], [2.982, 4.062, 0.0], [5.709, 7.839, 0.0], [2.729, 9.947, 0.0], [5.962, 1.955, 0.0], [5.926, 9.839, 0.0], [2.766, 2.062, 0.0], [2.847, 5.996, 0.0], [5.844, 5.906, 0.0], [5.802, 4.873, 1.519], [2.89, 7.029, 1.519], [7.328, 10.013, 1.519], [1.364, 1.888, 1.519], [4.192, 3.996, 1.519], [4.5, 7.906, 1.519], [1.58, 3.888, 1.519], [7.111, 8.013, 1.519], [4.309, 0.045, 1.519], [4.382, 11.857, 1.519], [4.339, 10.824, 3.038], [4.352, 1.078, 3.038], [2.982, 4.062, 3.038], [5.709, 7.839, 3.038], [2.729, 9.947, 3.038], [5.962, 1.955, 3.038], [5.926, 9.839, 3.038], [2.766, 2.062, 3.038], [2.847, 5.996, 3.038], [5.844, 5.906, 3.038], [5.802, 4.873, 4.557], [2.89, 7.029, 4.557], [7.328, 10.013, 4.557], [1.364, 1.888, 4.557], [4.192, 3.996, 4.557], [4.5, 7.906, 4.557], [1.58, 3.888, 4.557], [7.111, 8.013, 4.557], [4.309, 0.045, 4.557], [4.382, 11.857, 4.557], [4.345, 10.853, 6.106], [4.349, 1.05, 6.105], [3.001, 4.072, 6.102], [5.69, 7.831, 6.097], [2.742, 9.962, 6.051], [5.952, 1.94, 6.051], [5.92, 9.839, 6.076], [2.776, 2.063, 6.074], [2.842, 5.99, 6.076], [5.85, 5.914, 6.074], [1.374, 1.928, 7.517], [7.325, 9.98, 7.519], [5.855, 4.911, 7.615], [4.445, 7.897, 7.592], [2.84, 6.986, 7.619], [4.246, 4.01, 7.6], [4.41, 11.885, 7.633], [4.292, 0.023, 7.636], [1.606, 3.889, 7.612], [7.088, 8.013, 7.625], [2.752, 9.993, 9.012], [5.957, 1.921, 9.016], [5.818, 5.913, 9.151], [2.895, 5.993, 9.161], [5.448, 7.811, 9.212], [5.854, 9.811, 9.104], [2.855, 2.103, 9.103], [3.261, 4.095, 9.239], [4.375, 1.034, 9.206], [4.333, 10.884, 9.208], [7.279, 10.184, 10.358], [1.429, 1.742, 10.364], [2.707, 7.152, 10.707], [6.017, 4.779, 10.705], [4.352, 7.962, 10.721], [4.382, 3.942, 10.732], [4.369, 11.883, 10.764], [4.352, 0.04, 10.764], [1.49, 3.414, 10.993], [7.254, 8.53, 11.019], [7.258, 5.974, 11.323], [2.919, 1.54, 12.972], [4.371, 0.065, 12.967], [4.362, 11.876, 12.97], [5.815, 10.401, 12.98], [5.826, 1.537, 12.999], [2.908, 10.406, 13.008], [4.354, 3.054, 13.061], [1.484, 3.05, 13.094], [7.251, 8.892, 13.1], [4.379, 8.89, 13.074], [5.806, 4.52, 13.102], [2.928, 7.423, 13.106], [2.928, 4.504, 13.246], [1.463, 5.971, 13.231], [5.805, 7.44, 13.252], [4.367, 5.973, 13.307], [5.829, 1.497, 15.144], [2.921, 1.502, 15.128], [2.906, 10.45, 15.139], [5.814, 10.443, 15.146], [1.473, 0.018, 15.112], [4.378, 0.024, 15.114], [4.374, 2.987, 15.165], [4.361, 8.957, 15.17], [1.468, 2.98, 15.2], [7.267, 8.962, 15.202], [5.831, 4.461, 15.254], [2.904, 7.479, 15.264], [2.915, 4.452, 15.295], [5.82, 7.488, 15.295], [4.367, 5.97, 15.28], [1.463, 5.972, 15.304], [5.822, 4.474, 17.375], [2.919, 4.477, 17.385], [2.911, 7.467, 17.38], [2.908, 10.444, 17.302], [5.827, 1.501, 17.304], [5.817, 7.467, 17.386], [5.811, 10.442, 17.312], [2.923, 1.501, 17.304], [4.368, 5.971, 17.381], [1.463, 5.968, 17.391], [7.27, 8.96, 17.338], [4.376, 0.023, 17.306], [4.374, 2.983, 17.338], [4.36, 8.962, 17.345], [1.474, 0.021, 17.293], [1.466, 2.982, 17.347], [1.464, 5.972, 19.521], [4.368, 5.971, 19.514], [4.363, 8.947, 19.472], [1.474, 0.022, 19.429], [1.467, 2.997, 19.477], [7.267, 8.947, 19.472], [4.379, 0.021, 19.422], [4.375, 2.995, 19.465], [5.82, 7.461, 19.487], [2.916, 7.456, 19.494], [2.906, 10.434, 19.459], [5.83, 1.508, 19.446], [5.821, 4.484, 19.5], [5.81, 10.439, 19.453], [2.925, 1.507, 19.465], [2.918, 4.485, 19.481], [2.914, 7.453, 21.634], [5.818, 7.451, 21.644], [5.814, 10.427, 21.566], [2.923, 1.516, 21.559], [2.918, 4.492, 21.64], [2.908, 10.427, 21.56], [5.828, 1.519, 21.569], [5.823, 4.492, 21.64], [7.263, 8.935, 21.607], [4.365, 8.932, 21.599], [1.473, 0.021, 21.563], [1.468, 3.01, 21.604], [1.466, 5.97, 21.638], [4.379, 0.024, 21.552], [4.375, 3.011, 21.595], [4.368, 5.972, 21.65]]}}], "notes_on_the_results": {"notes": ["at electron barriers under 0.31 eV the Fermi level is inside r²SCAN's own conduction band, whose electrons may hold the barrier up", "the search could add or remove atoms at the chemical potentials given, as if from a reservoir, and the interface energy includes what that gained; had the two crystals been their only source, with pure elements left over, the same cells would give 1.59 J/m², or less if those elements reacted in turn", "the valence edge is the highest level on the k-mesh, without spin–orbit coupling, so the gap and the hole barrier may be a little over this method's converged values"]}, "run_times": ["structure search with the learned potential PET-MAD, 2 runs (274 to 277 atoms): 809 to 1,018 s each on 16 vCPUs (AMD EPYC, Intel Xeon).", "r²SCAN relaxation (274 atoms): 352 s on 16 vCPUs (AMD EPYC).", "r²SCAN single point (274 atoms): 247 s on 60 vCPUs (AMD EPYC)."]}